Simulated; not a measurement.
{"formula": "Y6Rh2Zn", "space_group": "Immm", "property": "magnetic ground state among collinear orders", "method": {"name": "r²SCAN", "program": "dft", "known_error": "On metals with no moment on V to Ni or in an f shell in our tests, it told rightly whether a magnet has a net moment or is an antiferromagnet in 4 of 7, gave moments to 7 of 18 that have no magnetic order, and made weak magnets' moments several times too large. Its competing phases and elements may have used any of our builds. Put on one zero, their energies agreed within 0.13 meV per atom in nine of ten, but about one magnetic run in fifty ended in another state."}, "structure": {"cell": {"a": 9.343, "b": 9.588, "c": 10.219}, "sites": [["Y", "8l", 0, 0.308, 0.2396], ["Y", "8m", 0.1915, 0, 0.171], ["Y", "8n", 0.28, 0.3233, 0], ["Rh", "4g", 0, 0.1687, 0], ["Rh", "4i", 0, 0, 0.3703], ["Zn", "2b", 0, 0.5, 0.5], ["Zn", "2d", 0.5, 0, 0.5]], "relaxed_in": "r²SCAN", "starting_structure": "a calculated one from the Alexandria database"}, "values": {"magnetic_order": "none", "kind_of_order_is_decided_in_this_method": true, "net_moment_μB_per_formula_unit": 0.0}, "ground_state": {"method": "r²SCAN", "program": "dft", "energy_above_hull_meV_per_atom": 18}, "notes_on_the_results": {"notes": ["No lower state came from starting with parallel or opposed spins. The first, coarse run had moments, which died in the relaxation."]}}